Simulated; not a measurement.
{"formula": "Ag2NiF4", "space_group": "Pbam", "property": "band gap and magnetic moments under pressure", "method": {"name": "r²SCAN+U (U = 2.4 eV on Ni), from cells of slightly less and more volume with the shape and atoms relaxed, at 0 K", "program": "dft", "known_error": "In our tests of r²SCAN on nine mostly stiff crystals without moments, the gap's dE/d ln V was on average 1.0 eV from the measured one and its dE/dP 7 meV per GPa, though a soft crystal's error per GPa can be many times that, and those tests say nothing of a magnet's slopes."}, "notes": ["The remaining notes are on the crystal's structure and ground state.", "In our tests on five chlorides and bromides, the gap in r²SCAN with a U was up to 1.5 eV too narrow. We have tested no fluoride, whose gap may be several eV too narrow.", "r²SCAN+U can choose the wrong magnetic order, or give one to a crystal that really has none."], "caution": "Some of these results are doubtful; see the notes after them.", "values": {"gap_slope_with_pressure_meV_per_GPa": -6.9, "gap_slope_with_log_volume_eV": 0.45, "least_direct_gap_slope_with_log_volume_eV": -0.25, "log_moment_slope_with_log_volume": -0.01, "hydrostatic_bulk_modulus_GPa": 65.1}, "structure": {"cell": {"a": 6.213, "b": 9.48, "c": 3.064}, "sites": [["Ag", "4g", 0.0433, 0.3444, 0], ["Ni", "2b", 0, 0, 0.5], ["F", "4g", 0.1891, 0.0647, 0], ["F", "4h", 0.1548, 0.8177, 0.5]], "relaxed_in": "r²SCAN+U (U = 2.4 eV on Ni)", "starting_structure": "a calculated one from the Alexandria database"}, "ground_state": {"method": "r²SCAN+U", "program": "dft", "energy_above_hull_meV_per_atom": 1, "band_gap_eV": 1.38, "magnetic_order": "antiferromagnetic", "kind_of_order_is_decided_in_this_method": false}, "notes_on_the_results": {"notes": ["With 2% less and more volume (steps of 0.02 in ln V), and the shape and atoms relaxed, in the same magnetic order, the pressure changes by +1.44 and −1.16 GPa, which is a bulk modulus of 65.1 GPa. Each 1% of volume changes a by −0.08%, b by 0.74% and c by 0.34%.", "The r²SCAN+U gap changes by −12 meV when squeezed and by +6 meV when stretched, so dE/d ln V is 0.45 eV and dE/dP is −6.9 meV per GPa. The two sides differ, so that slope is rough.", "The least direct gap changes by +3 meV when squeezed and by −7 meV when stretched, so its dE/d ln V is −0.25 eV and its dE/dP is 3.8 meV per GPa. The two sides differ, so that slope is rough.", "The integral of the spin density's size, which is 0.29 μB per atom, changes by +0.01% when squeezed and by −0.01% when stretched, so d ln m/d ln V is −0.01.", "A slope of under 1 eV in the volume is within the method's error, so even its sign is unsure.", "The remaining notes are on the crystal's structure and ground state.", "The magnetic order is undecided, since the lowest states are too close to rank with confidence."]}, "run_times": {"this_property": ["r²SCAN+U relaxation in a fixed cell, 8 runs (14 atoms, 216 k-points, spin-polarised): from 28 s (1 step) to 54 s (4 steps) on 16 vCPUs (AMD EPYC), summing to 5.8 min.", "r²SCAN+U single point with band energies, 3 runs (14 atoms, 216 k-points, bands at 79 k-points, spin-polarised): 20 to 22 s each on 16 vCPUs (AMD EPYC), summing to 63 s.", "Together these used 1.8 vCPU-hours."]}}